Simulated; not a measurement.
{"formula": "Si3N4", "space_group": "P31c", "property": "point defect", "of": {"defect": "interstitial Cr"}, "method": {"name": "HSE06 supercell at one k-point, with the atoms relaxed from where r²SCAN left them after a search in PBEsol, and corrected for its size, with r²SCAN's changes of energy in a larger supercell of 168 atoms", "program": "VASP 6.6.1, with our DFT code for the band gap and the permittivities, and pydefect 0.10.1 for the correction", "known_error": "Twelve levels of V to Ni in five semiconductors, none an oxide or halide, lay 0.2 eV too near the valence band on average and up to 0.75; those tests had no larger supercell and no relaxation in the hybrid. This method failed a later check on impurities of many sorts, though it would have passed without the cases in Ge. It missed 11 of 52 measured levels, and we allowed at most a fifth. With each missed one put at a band edge, it was off by 17% of the gap on average, and a guess of mid-gap by 24%. That leaves out 54 more, which it hadn't settled or hadn't been run for. Of the 33 in hosts other than Ge it missed 2, and was off by 9%, against that guess's 24%."}, "notes": ["Charges from +4 to −4 were calculated, in a supercell of 84 atoms whose images lie 9.6 Å apart. There, at one mean-value k-point, away from Γ, VASP relaxed 77 defect structures with PBEsol, and then, with r²SCAN, the best at each charge that the defect held. A relaxation stops, often at its first step in the second functional, once it is predicted to gain under 4 meV more in the first or 8 meV in the second, and that gain is counted. One that runs out of steps may have up to 50 meV left. The size correction (after Kumagai and Oba) uses a static permittivity of 7.6 to 7.8 by axis.", "Only its likeliest places were calculated, so a lower one may have been missed. Only the nearest neighbours are listed, so longer bonds may be left out.", "The remaining notes are on the crystal's structure and ground state.", "The gap in r²SCAN is typically 20 to 30% too narrow, by our tests."], "caution": "Some of these results are doubtful; see the notes after them.", "values": {"host_band_gap_eV": 6.13, "stable_charges": [2, 1, -3], "further_charges_may_be_stable": true, "transition_levels": [{"charges": "+2/+1", "above_valence_band_eV": 2.01, "below_conduction_band_eV": 4.13}, {"charges": "+1/-3", "above_valence_band_eV": 5.45, "below_conduction_band_eV": 0.69}], "capture_of_a_carrier": {"charge_before": 2, "captures": "electron", "zero_phonon_line_eV": 4.13, "relaxation_energy_eV": 1.07, "mean_phonon_energy_meV": 67, "huang_rhys_factor": 16.0, "classical_barrier_to_nonradiative_capture_eV": 2.17, "emission_peak_if_radiative_eV": 3.05, "emission_width_at_300_K_eV": 0.68}}, "structure": {"cell": {"a": 7.752, "c": 5.62}, "sites": [["Si", "6c", 0.082, 0.5125, 0], ["Si", "6c", 0.0863, 0.8329, 0.2921], ["N", "2a", 0, 0, 0.2927], ["N", "2b", "1/3", "2/3", 0.9444], ["N", "6c", 0.0034, 0.6852, 0.0386], ["N", "6c", 0.0455, 0.3902, 0.2727]], "relaxed_in": "r²SCAN", "starting_structure": "a calculated one from the Materials Project"}, "ground_state": {"method": "r²SCAN", "program": "our DFT code", "energy_above_hull_meV_per_atom": 0, "magnetic_order": "none"}, "notes_on_the_results": {"notes": ["VASP then relaxed the perfect cell and ten of the defect's structures in HSE06, on the same lattice. The perfect cell's atoms moved by up to 0.01 Å, which gained 0.00 eV, and the defect's structures were given the same moves beforehand. The valence-band top is the perfect cell's highest level, moved by r²SCAN's step from its k-point to the true top, and the gap of 6.1 eV is HSE06's by our DFT code.", "With r²SCAN, VASP also relaxed the states that are stable or nearly so in a larger supercell, of 168 atoms whose images lie 13.4 Å apart, and corrected them likewise. That changed their energies by +0.04 eV at +3, +0.04 eV at +2, 0.00 eV at +1, +0.01 eV at 0, +0.05 eV at −1, −0.02 eV at −2 and +0.19 eV at −3. HSE06 wasn't run in that cell, and its energies at those charges are given the same changes. A still larger cell might move a level by up to as much again, either way.", "As the Fermi level rises through the gap, the defect's charge goes from +2 to +1, then −3. (+2/+1) lies 2.01 eV above the valence-band top and 4.13 eV below the conduction-band bottom. (+1/−3) lies 5.45 eV above the valence-band top and 0.69 eV below the conduction-band bottom. It takes more than one electron at once (negative U), and there the charge 0 lies 0.05 eV higher, −1 lies 0.24 eV higher and −2 lies 0.09 eV higher.", "Counting from the valence-band top, the study from r²SCAN's energies, in the same gap, has (+3/+2) at 0.07 eV; (+2/+1) at 2.06 eV; (+1/−2) at 5.36 eV; (−2/−3) at 5.58 eV.", "At a charge of +2, with four unpaired electrons and 96% of the atoms' spin on one Cr, it has 4 N at 2.13 to 2.43 Å and 1 Si at 2.57 Å. At a charge of +1, with five unpaired electrons and 96% of the atoms' spin on one Cr, it has 7 N at 2.26 to 2.67 Å. At a charge of −3, with three unpaired electrons and 90% of the atoms' spin on one Cr, it has 3 N at 2.22 to 2.40 Å and 6 Si at 2.28 to 2.71 Å, and one N atom has moved 1.1 Å away from it.", "At a charge of −4 it can rearrange, but the best such structure that was found misses being stable by 0.06 eV where it comes nearest: it has 4 Si at 2.11 to 2.46 Å and 4 N at 2.31 to 2.53 Å, and one N atom has moved 1.3 Å away from it.", "In HSE06 some of the charge is in a band at a charge of +4, so that state is left out.", "At a charge of +4 the run of a structure that isn't among the stable ones in r²SCAN didn't finish soundly, and is left out.", "The defect's own relaxation in HSE06 gained 0.01 eV at +3, 0.00 eV at +2, 0.00 eV at +1, 0.02 eV at 0, 0.01 eV at −1, 0.03 eV at −2, 0.01 eV at −3 and 0.67 eV at −4.", "At a charge of +2 the defect can capture an electron from the conduction-band bottom, which frees 4.13 eV. The atoms then move, by 3.3 amu^½ Å in mass-weighted distance, and give 1.07 eV to phonons, so the emission peaks at 3.05 eV. Of that relaxation, 0.23 eV is the correction for the cell's size, mostly for the ions' polarisation beyond it. The motion and its forces are only those within the cell. By the forces that set off that motion, the phonons' mean energy is 67 meV, and so the Huang–Rhys factor is 16. That makes the band 0.63 eV wide at half its height in the cold, and 0.68 eV at 300 K. The two states' parabolas cross 2.2 eV up, which is the classical barrier to capture without light. Any error in HSE06's gap passes into these energies. Stiff modes rule the phonons' mean energy, so the Huang–Rhys factor is a lower bound. This isn't the light of a transition within Cr's own d or f shells, which wasn't calculated. In our one test, HSE06 put the emission of C in GaN 0.6 eV too low.", "At a charge of +2 at least one starting structure didn't settle, or rearranged the whole cell, and is left out. Where Cr has a partly filled d or f shell, its levels are less sure, since its starting structures and spins come from semilocal functionals, and a hybrid too can misplace such a shell.", "In r²SCAN another spin lay about as low at a charge of −2. The hybrid may not have been run with that spin, so such a charge may be more stable than it seems here.", "HSE06 often makes so wide a gap too narrow, by a few tenths of an eV or, in the widest, by over 2 eV, so levels may lie further from one edge or both than is given, and one just inside the true gap may be missed.", "Another form of this crystal is 3 meV per atom lower, so this one may be unstable to a distortion that this supercell can't hold.", "The functionals r²SCAN and HSE06 agree that this defect can turn positive (a donor level) or negative (an acceptor level), but not on its charges: in r²SCAN it is stable at a charge of +3, +2, +1, −2 and −3; in HSE06 at +2, +1 and −3. A level counts here however deep it is, and needn't dope the crystal. Further charges may be stable in each. The one level that can be compared is (+2/+1): r²SCAN and HSE06 put it 34% and 33% of the way up their gaps, and differ by 1% of the gap. These results aren't independent: the hybrid starts from r²SCAN's structures and spins and tries no other charge, and r²SCAN takes HSE06's band edges. The defect wasn't calculated in DD-RSH-CAM.", "Across a series of dopants between the atoms in this crystal, r²SCAN, HSE06 and DD-RSH-CAM agree on the trend of the levels that all three give as values. Among 6 dopants, 23 pairs of those levels have the same charges and lie at least 5% of the gap apart in some functional, and all three put 23 of these pairs in the same order. That leaves out any level that one of them doesn't settle, on which they may agree less. On whether a dopant can turn positive, negative, both or neither anywhere in the gap, they agree for 6 of the 6 whose stable charges all three give."]}, "run_times": {"this_property": ["Our DFT code, r²SCAN single point (28 atoms, 36 k-points): 8 s on 4 vCPUs (AMD EPYC).", "Our DFT code, HSE06 single point with band energies (28 atoms, 24 k-points, bands at 1 k-point): 51 s on 16 vCPUs (AMD EPYC).", "Our DFT code, r²SCAN single point with band energies (28 atoms, 80 k-points, bands at 4 k-points): 10 s on 4 vCPUs (AMD EPYC).", "Our DFT code, r²SCAN DFPT Γ-point phonons, permittivity and Born charges with their ground state (28 atoms, 36 k-points, further k-points of its own for the field's response): 52 s on 16 vCPUs (AMD EPYC).", "pydefect, finite-size charge corrections, 92 runs: 1 to 3 s each on 4 vCPUs (AMD EPYC), summing to 3.4 min.", "Its runs, timed or not, include those on the perfect crystal, and the semilocal search for the defect's structures."]}}